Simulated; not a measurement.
{"formula": "Ba2PuSbO6", "space_group": "I4/m", "property": "relaxed structure and formation energy", "method": {"name": "r²SCAN", "program": "dft", "known_error": "On compounds of Pa to Cm in our tests, with or without rVV10, it missed over 50 measured formation enthalpies by 0.07 to 0.08 eV per atom and 147 volumes by 2.2% on average."}, "notes": ["DFT took every step of the relaxation. No distortion of lower symmetry was looked for, except any that an order of spins or orbitals brings, so the crystal may be unstable against one.", "The values with spin–orbit coupling rest on a further run, with no atom moved and the spins started along c. All the others leave it out. With Pa to Cm we haven't tested the coupling's effect on the formation energy against measurement, and it can differ much between functionals and between programs.", "The hull is built from a list of measured and predicted phases of these elements, in the same method. Most of those were relaxed by a learned potential and then loosely by DFT, which in a few left the potential's cell as it was.", "In our tests the cohesive energies of Th to Cm missed by up to 1 eV per atom.", "The density takes Pu's mass number as 244.", "A label such as O1 counts that element's sites, in the structure's order.", "Our list of phases has no other structure of this formula, so none was compared.", "A partly filled 5f shell has several states in r²SCAN, and a calculation can end in one that is up to 0.1 eV per atom above the lowest, with another gap and another ranking of the magnetic orders. An order of the 5f electrons can distort a crystal far more here than it really does: in our tests it strained a cubic one by 3.5%.", "The moments on plutonium are the spins alone, without the orbital moment, which opposes the spin and is usually as large or larger. The real moments on plutonium, and their order, may be quite different, or they may vanish. With five 5f electrons plutonium's real moment is about 1 μB at most, and with six it is zero, so a larger spin here doesn't mean a larger real moment.", "Plutonium has no stable isotope, so this crystal is radioactive.", "With spin–orbit coupling a gap in r²SCAN is usually too narrow, so it needn't be nearer the real one than the gap without.", "r²SCAN can choose the wrong magnetic order, or give one to a crystal that really has none."], "caution": "Some of these results are doubtful; see the notes after them.", "structure": {"cell": {"a": 6.036, "c": 8.636}, "sites": [["Ba", "4d", 0, 0.5, 0.25], ["Pu", "2a", 0, 0, 0], ["Sb", "2b", 0, 0, 0.5], ["O", "4e", 0, 0, 0.2684], ["O", "8h", 0.2319, 0.3048, 0]], "relaxed_in": "r²SCAN", "before_relaxation": {"source": "a calculated one from the Open Quantum Materials Database", "space_group": "C2/m", "cell": {"a": 10.499, "b": 6.051, "c": 6.122, "beta": 125.35}, "sites": [["Ba", "4i", 0.2491, 0, 0.7459], ["Pu", "2a", 0, 0, 0], ["Sb", "2d", 0, 0.5, 0.5], ["O", "4i", 0.269, 0, 0.213], ["O", "8j", 0.0295, 0.2665, 0.2995]]}}, "values": {"formation_energy_eV_per_atom": -2.797, "energy_above_hull_meV_per_atom": 19, "cohesive_energy_eV_per_atom": 5.49, "band_gap_eV": 1.07, "gap_is_direct": true, "least_direct_gap_eV": 1.07, "density_g_per_cm3": 7.77, "volume_Å3_per_atom": 15.73, "magnetic_order": "ferromagnetic", "kind_of_order_is_decided_in_this_method": false, "net_moment_μB_per_formula_unit": 5.0, "formation_energy_with_spin_orbit_eV_per_atom": -2.785, "band_gap_with_spin_orbit_eV": 0.89, "dimensions_of_bonding": 3, "is_polar": false, "nearest_neighbours_Å": {"Sb–O": 2.0, "Pu–O": 2.31, "Ba–O": 2.83}, "neighbours": {"Ba": "12 O (4 at 2.83, 4 at 3.02 and 4 at 3.27 Å) [BaO₁₂ cuboctahedron]", "Pu": "6 O (4 at 2.31 and 2 at 2.32 Å) [PuO₆ octahedron]", "Sb": "6 O at 2.00 Å [SbO₆ octahedron]", "O1": "1 Sb at 2.00 Å, 1 Pu at 2.32 Å and 4 Ba at 3.02 Å", "O2": "1 Sb at 2.00 Å, 1 Pu at 2.31 Å and 4 Ba (2 at 2.83 and 2 at 3.27 Å)"}, "shortest_distances_of_other_pairs_Å": {"Ba–Pu": 3.71, "Ba–Sb": 3.71}, "lowest_mixture_of_other_formulas": [{"formula": "Ba4Sb2O9", "space_group": "P6_3/m", "share_of_atoms": 0.375, "formation_energy_eV_per_atom": -2.485, "structure_is_by_analogy": true}, {"formula": "BaPuO3", "space_group": "Pnma", "share_of_atoms": 0.25, "formation_energy_eV_per_atom": -3.34, "structure_is_from": "the Materials Project"}, {"formula": "Ba2Sb2O5", "space_group": "Pnma", "share_of_atoms": 0.225, "formation_energy_eV_per_atom": -2.276, "structure_is_from": "the Materials Project"}, {"formula": "PuO2", "space_group": "Fm-3m", "share_of_atoms": 0.15, "formation_energy_eV_per_atom": -3.581, "structure_is_from": "the Materials Project"}], "energy_above_that_mixture_meV_per_atom": 19}, "notes_on_the_results": {"notes": ["The crystal's relaxation began in space group C2/m with 10 atoms in the primitive cell, and ended within 0.03 Å of the higher symmetry of space group I4/m.", "Through its 12 O, Ba shares faces with 6 Ba, 4 Pu and 4 Sb, and corners with 12 Ba. Through its 6 O, Pu shares faces with 8 Ba, and corners with 6 Sb. Through its 6 O, Sb shares faces with 8 Ba, and corners with 6 Pu.", "The formation energy is relative to bcc Ba, distorted δ-Pu (not its usual form, antiferromagnetic in r²SCAN, unlike the real metal), rhombohedral Sb and O₂ molecules.", "The magnetic order is undecided, since an order that lay near or below parallel spins in rougher runs has no final run on this structure.", "The band gap is direct, at a point near k = (0.39, 0.08, 0). Both edges of the gap belong to the majority spin. The valence bands are as high at Γ, to within 0.01 eV. r²SCAN puts the filled 5f levels of plutonium too high and the empty ones too low, so the real gap may be much wider than r²SCAN's, as it was by 1.5 to 2 eV in our tests of three dioxides. Here k is in the reciprocal axes of the conventional cell."]}, "run_times": {"relaxation_and_ground_state": ["The learned potential PET-OMat, first guess at the structure, which DFT may not use (10 atoms): 12 s on 4 vCPUs (AMD EPYC).", "r²SCAN single point, 15 runs: from 24 s (10 atoms, 4×4×4 k-mesh, spin-polarised, light settings) to 2.6 min (10 atoms, 4×4×4 k-mesh, spin-polarised) on 4 vCPUs (Intel Xeon), summing to 15 min.", "r²SCAN single point, 29 runs (spin-polarised): from 13 s (20 atoms, 64 k-points, light settings) to 13 min (40 atoms, 48 k-points, light settings) on 16 vCPUs, summing to 64 min.", "r²SCAN relaxation, 11 runs (spin-polarised): from 39 s (10 atoms, 4×4×4 k-mesh, 5 steps) to 9.4 min (20 atoms, 32 k-points, 16 steps) on 16 vCPUs, summing to 38 min.", "r²SCAN relaxation, 3 runs (spin-polarised): from 18 min (20 atoms, 60 k-points, 18 steps) to 1.8 h (40 atoms, 36 k-points, 14 steps) on 32 vCPUs, summing to 3.1 h.", "r²SCAN single point, with its SCF unconverged (20 atoms, 60 k-points, spin-polarised, light settings): 2.2 min on 16 vCPUs (Intel Xeon).", "r²SCAN relaxation, with its SCF unconverged, 3 runs (spin-polarised): from 60 s (20 atoms, 60 k-points) to 2.7 min (40 atoms, 32 k-points) on 16 vCPUs (AMD EPYC), summing to 6.3 min.", "r²SCAN single point with band energies, 3 runs (10 atoms, 6×6×6 k-mesh, spin-polarised): from 17 s to 23 s (both of those: bands at 60 k-points) on 16 vCPUs (AMD EPYC), summing to 63 s.", "r²SCAN single point with band energies (10 atoms, 48 k-points, bands at 19 k-points, spin-polarised): 45 s on 4 vCPUs (Intel Xeon).", "r²SCAN+SOC single point with band energies, 2 runs (10 atoms, 48 k-points): 25 s (bands at 19 k-points) and 2.1 min (with a search for the band edges over many further k-points) on 16 vCPUs (AMD EPYC).", "Together these used 130 vCPU-hours."]}}